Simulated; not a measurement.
{"formula": "K4BeP2", "space_group": "R-3m", "property": "point defect", "of": {"defect": "Eu on K's site", "site_is_one_of": [["K", "6c", 0, 0, 0.2085], ["K", "6c", 0, 0, 0.3761]]}, "method": {"name": "HSE06 supercell at one k-point, with the atoms held where r²SCAN+rVV10 left them after a search in PBEsol, and corrected for its size", "program": "VASP 6.6.1, with our DFT code for the band gap and the permittivities, and pydefect 0.10.1 for the correction", "known_error": "Levels of a 4f shell weren't checked against measurement, but in r²SCAN Eu's lay 1.1 and 2.9 eV nearer the valence band, in two crystals, than an empirical model of spectra puts them."}, "notes": ["Charges from +4 to 0 were calculated, in a supercell of 56 atoms whose images lie 11.1 Å apart. There, at one mean-value k-point, away from Γ, VASP relaxed 18 defect structures with PBEsol, and then, with r²SCAN+rVV10, the best at each charge that the defect held. A relaxation stops, often at its first step in the second functional, once it is predicted to gain under 4 meV more in the first or 8 meV in the second, and that gain is counted. One that runs out of steps may have up to 50 meV left. The size correction (after Kumagai and Oba) uses a static permittivity of 6.4 to 10.0 by axis.", "Each charge's spin was set by Hund's rule.", "The remaining notes are on the crystal's structure and ground state.", "The gap in r²SCAN+rVV10 is typically 20 to 30% too narrow, by our tests."], "caution": "Some of these results are doubtful; see the notes after them.", "values": {"stable_charges": null, "transition_levels": null}, "structure": {"cell": {"a": 5.529, "c": 25.056}, "sites": [["K", "6c", 0, 0, 0.2085], ["K", "6c", 0, 0, 0.3761], ["Be", "3a", 0, 0, 0], ["P", "6c", 0, 0, 0.0791]], "relaxed_in": "r²SCAN+rVV10", "starting_structure": "a measured one from the Crystallography Open Database"}, "ground_state": {"method": "r²SCAN+rVV10", "program": "our DFT code", "energy_above_hull_meV_per_atom": 0, "magnetic_order": "none"}, "notes_on_the_results": {"notes": ["VASP then ran HSE06 on three of the defect's structures and on the perfect cell, with the atoms held. Those are the states that were stable in r²SCAN or might become so, with any other spin that lay lowest in PBEsol but that neither of the two could hold, and the hybrid hasn't tested any other charge. The valence-band top is the perfect cell's highest level, moved by r²SCAN's step from its k-point to the true top, and the gap of 1.9 eV is HSE06's by our DFT code.", "Its levels in HSE06 aren't settled, since not every run finished soundly.", "Counting from the valence-band top, the study from r²SCAN+rVV10's energies, in the same gap, has (+2/+1) at 0.11 eV; (+1/0) not settled.", "These further numbers aren't settled. By HSE06's own states, at +1 and 0, the charge is +1 throughout the gap."]}, "run_times": {"this_property": ["Our DFT code, r²SCAN single point, 2 runs (7 atoms): 3 s (49 k-points) and 6 s (196 k-points) on 4 vCPUs (AMD EPYC).", "Our DFT code, r²SCAN single point with band energies, 2 runs (7 atoms, 49 k-points): 3 s (bands at 9 k-points) and 7 s (bands at 36 k-points) on 4 vCPUs (AMD EPYC).", "Our DFT code, HSE06 single point with band energies (7 atoms, 49 k-points, bands at 1 k-point): 20 s on 16 vCPUs (Intel Xeon).", "Our DFT code, r²SCAN single point with band energies (7 atoms, 108 k-points, bands at 4 k-points): 5 s on 4 vCPUs (Intel Xeon).", "Our DFT code, r²SCAN DFPT Γ-point phonons, permittivity and Born charges with their ground state (7 atoms, 108 k-points, further k-points of its own for the field's response): 24 s on 16 vCPUs (Intel Xeon).", "pydefect, finite-size charge corrections, 15 runs: 1 to 3 s each on 4 vCPUs, summing to 38 s.", "Its runs, timed or not, include those on the perfect crystal, and the semilocal search for the defect's structures."]}}